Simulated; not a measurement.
{"formula": "Pd7AuSe2", "space_group": "I4/mmm", "property": "electric field gradients and quadrupole couplings", "method": {"name": "r²SCAN", "program": "dft", "known_error": "These runs use's own PAW data, which differ from the ground state's."}, "notes": ["The gradients are for atoms at rest. Vzz is the tensor's principal value of largest size. A coupling is the size of eQVzz/h, for the isotope's tabulated quadrupole moment Q (Stone, IAEA, INDC(NDS)-0833, 2021). A site's number counts its element's sites in the structure's order.", "Spin–orbit coupling is left out, which can move the gradients at and beside Au. In our tests it moved some heavy elements' by next to nothing, and Bi's in Bi₂Se₃ by over half."], "caution": "Some of these results are doubtful; see the notes after them.", "values": {"sites": {"Pd1": {"Vzz_1e21_V_per_m2": null}, "Pd2": {"Vzz_1e21_V_per_m2": null}, "Pd3": {"Vzz_1e21_V_per_m2": null}, "Au": {"Vzz_1e21_V_per_m2": 0.87, "asymmetry": 0.0, "Vzz_axis": "along c", "isotope": "197Au", "quadrupole_coupling_size_MHz": 11.5, "highest_NQR_line_MHz": 5.74}, "Se": {"Vzz_1e21_V_per_m2": null}}}, "structure": {"cell": {"a": 4.028, "c": 20.653}, "sites": [["Pd", "2a", 0, 0, 0], ["Pd", "4d", 0, 0.5, 0.25], ["Pd", "8g", 0, 0.5, 0.0965], ["Au", "2b", 0, 0, 0.5], ["Se", "4e", 0, 0, 0.1696]], "relaxed_in": "r²SCAN", "starting_structure": "a calculated one from the Alexandria database"}, "ground_state": {"method": "r²SCAN", "program": "dft", "energy_above_hull_meV_per_atom": 67, "magnetic_order": "none"}, "notes_on_the_results": {"notes": ["In 10²¹ V/m², Vzz comes out as +1.62 (asymmetry 0.00) at Pd1, +0.51 (asymmetry 0.00) at Pd2 and −4.96 (asymmetry 0.23) at Pd3. That isn't given as a value, since it's what is left of large parts that cancel, on which our codes have disagreed.", "In 10²¹ V/m², Vzz comes out as −0.71 (asymmetry 0.00) at Se. That isn't given as a value, since it changes much with the k-points.", "At Au, a coarser mesh of k-points changes the gradient by 24%.", "By Löwdin's projections in the DFT code, Au's d orbitals hold 9.76 electrons, and dxy + dx²−y² − (dxz + dyz)/2 − dz² is 0.00, with z along the axis of Vzz. These counts move charge from anions to cations, so they compare only between sites with like neighbours, and to about 0.03 electron. A positive imbalance makes Vzz more positive, but uneven p orbitals, which aren't counted, often outweigh it.", "The gradient at Au is less sure than the known error says. Those of linear gold(I) were 11 to 38% too small, and those of square-planar gold(III) up to 1.9 mm/s off, most of all where the measured one is near zero."]}, "run_times": {"this_property": ["r²SCAN single point with electric field gradients (10 atoms, 2,700 k-points): 2.3 min on 4 vCPUs (Intel Xeon).", "r²SCAN single point with electric field gradients on a coarser k-mesh as a check (10 atoms, 1,152 k-points): 86 s on 4 vCPUs (Intel Xeon).", "r²SCAN single point (10 atoms, 576 k-points): 35 s on 4 vCPUs (Intel Xeon).", "Together these used 17 vCPU-minutes."]}}